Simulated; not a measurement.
{"formula": "CoTaTe2", "space_group": "P2_1/c", "property": "magnetic ordering temperature, exchange couplings and magnons", "method": {"name": "r²SCAN linear response, with a classical Monte Carlo", "program": "The DFT code and UppASD 6.0.2"}, "notes": ["The spins are turned slightly, with all the electrons free to relax, and the energy is mapped on E = −Σ J e·e over pairs of unit vectors, so a positive J favours parallel spins.", "The Curie–Weiss temperature is much rougher than an ordering temperature, and can have the wrong sign where couplings compete.", "A coupling's neighbours are the number of such pairs that an atom of its first site has, on average.", "The values leave out spin–orbit coupling.", "The remaining notes are on the crystal's structure and ground state.", "A real form can lie above another if it is made at high pressure or temperature. DFT can also misrank two forms, as r²SCAN puts rutile above anatase, and hcp Co above bcc.", "r²SCAN+rVV10 can give a metal moments that are too large, or that the real one lacks, and can choose the wrong order."], "caution": "Some of these results are doubtful; see the notes after them.", "structure": {"cell": {"a": 8.257, "b": 6.297, "c": 7.77, "beta": 115.24}, "sites": [["Co", "4e", 0.1028, 0.1518, 0.0594], ["Ta", "4e", 0.0154, 0.525, 0.8114], ["Te", "4e", 0.2276, 0.7442, 0.6453], ["Te", "4e", 0.3103, 0.25, 0.9055]], "relaxed_in": "r²SCAN+rVV10", "starting_structure": "a measured one from the Crystallography Open Database"}, "values": {"neel_temperature_K": 160, "mean_field_temperature_K": 304, "curie_weiss_temperature_K": -231, "model_keeps_the_order": true, "magnon_bandwidth_meV": 290, "fastest_magnon_speed_km_per_s": 130, "slowest_magnon_speed_km_per_s": 18, "mean_spins_with_what_they_induce_μB": {"Co": 0.65}, "chief_couplings": [{"pair": "Co–Co", "distance_Å": 2.46, "neighbours": 1, "spins": "opposed", "J_meV": 5.8}, {"pair": "Co–Co", "distance_Å": 4.08, "neighbours": 2, "spins": "parallel", "J_meV": 7.1}, {"pair": "Co–Co", "distance_Å": 4.65, "neighbours": 1, "spins": "opposed", "J_meV": -5.3}, {"pair": "Co–Co", "distance_Å": 5.08, "neighbours": 2, "spins": "opposed", "J_meV": -13.8}, {"pair": "Co–Co", "distance_Å": 5.38, "neighbours": 2, "spins": "opposed", "J_meV": -19.9}, {"pair": "Co–Co", "distance_Å": 6.38, "neighbours": 2, "spins": "parallel", "J_meV": -2.3}, {"pair": "Co–Co", "distance_Å": 8.34, "neighbours": 1, "spins": "opposed", "J_meV": 2.7}, {"pair": "Co–Co", "distance_Å": 10.39, "neighbours": 2, "spins": "opposed", "J_meV": -0.8}, {"pair": "Co–Co", "distance_Å": 10.39, "neighbours": 6, "spins": "33% opposed", "J_meV": 0.0}]}, "ground_state": {"method": "r²SCAN+rVV10", "program": "dft", "energy_above_hull_meV_per_atom": 83, "magnetic_order": "antiferromagnetic"}, "notes_on_the_results": {"notes": ["With all its spins parallel, the crystal lies 21 meV per spin above this order in r²SCAN+rVV10, which is far less than in the model. So its spins don't follow the model, and none of these values can be relied on.", "In this calculation it is a metal.", "All of one atom's couplings add up to: Co +78.5 meV. In such a sum each counts as positive where it favours this order. The model fades them out between 12 and 24 Å, and each sum is of the faded ones, though the chief couplings are given whole. In the model, parallel spins lie 69 meV per spin above this order, with the structure held.", "In the model this order is stable against every small turn, so no spiral, canting or other order lies lower.", "In one direction its order has next to no stiffness, since its layers or chains are hardly coupled or since couplings cancel, and a lone layer or chain of such spins never quite orders. So the Monte Carlo's figure is only an estimate: the temperature at which the order spreads across the finite sample that was simulated, or across one of its layers. Whether and where the real crystal orders would depend on its anisotropy and on quantum fluctuations, which are left out.", "The magnons are from linear spin-wave theory without anisotropy. The higher magnons would be broadened by the electrons' spin flips. The model holds these small moments at a fixed size, so its magnons may be far off.", "The response is on a k-mesh of 288 points, with a smearing of 0.1 eV.", "Moments this small change their size as they turn, which the model leaves out, so the temperatures may be wrong by a factor of two or more.", "A metal's distant couplings converge slowly. In our test on 142 metals of up to 16 atoms, by the force theorem, a k-mesh 1.5 times as fine, with the couplings faded out by 36 Å, changed the mean-field temperature by a median 1%. It changed those stiffnesses and magnon speeds that we would give as values by a median 3%, and one in ten by over 14%, and it reversed the order's stability against small turns in 9 of the metals.", "The remaining notes are on the crystal's structure and ground state.", "The crystal lies 83 meV per atom above another structure of this formula, one from Alexandria in space group P3m1.", "Against the structure on which the magnetic orders were first compared, the lowest one's relaxation strains the crystal by up to 1.5% and shifts atoms by up to 0.06 Å."]}, "run_times": {"this_property": ["r²SCAN single point (16 atoms, 48 k-points, spin-polarised, light settings): 23 s on 16 vCPUs (AMD EPYC).", "r²SCAN single point with exchange couplings (16 atoms, 288 k-points, spin-polarised): 4.1 min on 60 vCPUs (Intel Xeon).", "UppASD, classical Heisenberg Monte Carlo temperature scan with the model's ground state and spin waves (4 spins and 1,252 couplings per cell, supercells of some thousands of spins): 7.5 min on 2 vCPUs (AMD EPYC).", "Together these used 4.4 vCPU-hours."]}}